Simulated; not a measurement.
{"formula": "V0.5Nb1.5B3", "space_group": "Cmcm", "property": "random alloy", "of": {"alloy": "(V1-xNbx)2B3", "x": 0.75}, "method": {"name": "r²SCAN on a special quasirandom cell of 50 atoms, at 0 K and without the entropy of mixing", "program": "The DFT code, and icet 4.0 for the arrangement", "known_error": "We have no test on such alloys, and in our tests on eight alloys of two metals, the mixing energy missed the measured or fitted one by 17 meV per atom on average, and by 48 in Cu–Au."}, "notes": ["Neither end member was found to have moments, and the cell was calculated without spin.", "V is spread evenly over 2 kinds of site, though real atoms may prefer one.", "The formation energy is relative to bcc Nb, bcc V and α-rhombohedral B."], "structure": {"cell": {"a": 3.253, "b": 19.26, "c": 3.091}, "sites": [[{"V": 0.25, "Nb": 0.75}, "4c", 0, 0.069, 0.25], [{"V": 0.25, "Nb": 0.75}, "4c", 0, 0.7974, 0.25], ["B", "4c", 0, 0.3845, 0.25], ["B", "4c", 0, 0.477, 0.25], ["B", "4c", 0, 0.6651, 0.25]], "relaxed_in": "r²SCAN", "starting_structure": "one between the relaxed V2B3 and Nb2B3, both begun in the structure of V2B3, which is a measured one from the Crystallography Open Database"}, "values": {"mixing_energy_meV_per_atom": 34.8, "interaction_parameter_eV_per_shared_site": 0.465, "formation_energy_eV_per_atom": -0.791, "density_g_per_cm3": 6.77, "volume_Å3_per_atom": 9.68, "volume_above_vegards_law_percent": 0.9}, "ground_state": {"method": "r²SCAN", "program": "dft", "energy_above_hull_meV_per_atom": 35}, "notes_on_the_results": {"notes": ["The mixing energy takes the end members on the cell's own k-points, and would be 34.7 meV per atom with them on their usual meshes. In our tests on small cells of metals, the k-points left errors of up to 4 meV per atom in the mixing energy.", "The structure is the supercell's average, in V2B3's symmetry, and the atoms lie up to 0.06 Å from its sites. A learned potential took the relaxation's first steps, and DFT finished it."]}, "run_times": {"this_property": ["r²SCAN single point, 9 runs (10 atoms): from 10 s (384 k-points, light settings) to 22 s (384 k-points, spin-polarised, light settings) on 4 vCPUs (AMD EPYC), summing to 2.2 min.", "r²SCAN single point, 4 runs (20 atoms, spin-polarised, light settings): from 9 s (196 k-points) to 15 s (240 k-points) on 16 vCPUs (AMD EPYC), summing to 45 s.", "r²SCAN relaxation (10 atoms, 528 k-points, 5 steps): 6 s on 16 vCPUs (AMD EPYC).", "r²SCAN single point with band energies (10 atoms, 640 k-points, bands at 434 k-points): 7 s on 16 vCPUs (AMD EPYC).", "The learned potential PET-MAD, first guess at the structure, which DFT may not use (10 atoms): 9 s on 4 vCPUs (Intel Xeon).", "r²SCAN single point, 6 runs (10 atoms): from 8 s (96 k-points, spin-polarised) to 53 s (1,225 k-points) on 4 vCPUs (Intel Xeon), summing to 2.0 min.", "r²SCAN single point, 2 runs: 21 s (10 atoms, 1,225 k-points) and 3.7 min (50 atoms, 245 k-points) on 16 vCPUs (Intel Xeon).", "r²SCAN relaxation, 2 runs: 8 s (10 atoms, 384 k-points, 6 steps) and 2.4 min (50 atoms, 96 k-points, 4 steps) on 16 vCPUs (Intel Xeon).", "r²SCAN single point with band energies (10 atoms, 440 k-points, bands at 387 k-points): 11 s on 16 vCPUs (Intel Xeon).", "The learned potential PET-MAD, relaxations of the shaken end members, with the choice of their supercell (50 atoms): 31 s on 4 vCPUs (AMD EPYC).", "icet and the learned potential PET-MAD, search for a special quasirandom structure, and its relaxation to start DFT from (50 atoms): 36 s on 4 vCPUs (AMD EPYC).", "Together these used 2.4 vCPU-hours.", "Its runs, timed or not, include those on its pure end members."]}}